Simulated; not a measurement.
{"film": "amorphous In₂O₃", "defect": "an oxygen vacancy", "method": "Plane-wave PAW DFT in VASP 6.6.1, with the potentials In_d, Ga_d_GW, Zn, O and H, at 450 eV, in a periodic amorphous cell of about 72 metal atoms, made self-consistent at the one k-point (¼, ¼, ¼). Each run begins with a rough one in PBEsol, which in a charged cell gives a BRMIX warning, as it starts from neutral atoms. Every run is a single point at a structure that r²SCAN relaxed in our DFT code, in a cell that a learned potential had quenched. A defect's structure is a minimum from a search about one site. It needn't be the lowest there, nor its charge the stable one. The cell has one defect for about 100 O, and a uniform background cancels any charge. Its O are matched to the perfect film's by the least movement, which also names any vacant site, and a distance from the defect is from the nearest of that site and its H. r²SCAN and LAK are meta-GGAs, and HSE06 is a screened hybrid. A shift is a core electron's binding energy, as XPS sees it, less its element's mean in the perfect cell. An initial-state shift has no hole, and is that of the depth of r²SCAN's 1s level, for the metals too. A shift with the hole comes from the cost in total energy of taking an electron from one atom's O 1s, In 3d, Ga 2p or Zn 2p shell and out of the cell, while the valence electrons relax, without spin, and the atoms and the other core electrons are held. That cost less the 1s level's depth is set against its mean over eight O, or two atoms of that metal, drawn at random from the perfect cell, and the difference is added to the initial-state shift. A defect's cell is aligned with the perfect one on the levels of the half of the atoms that lie furthest from the defect. The atoms described are any hydroxyl's O, the nearest metal to any H on metal and, where electrons are trapped, the nearby metal or pair of metals whose spheres gain most s electrons in r²SCAN. Beside an H, those must also match the metals that hold the electrons in our DFT code. If that leaves no O or no metal, the most changed one is added, which is that within 4 Å whose 1s level the defect moves most, up or down. In, Ga and Zn count as bonded to O within 2.65, 2.35 and 2.5 Å, and to H within 2.45, 2.2 and 2.25, and H to O within 1.3.", "film's_making": "The film is modelled by 7 cubic, periodic and stoichiometric cells of 180 atoms, with no surface and no hydrogen of their own. A learned potential cooled each from a melt, at 30 K/ps from 1,900 to 700 K, at no pressure. Most compositions were cooled more slowly, but those like this one then tend to crystallise. 5 more of this film's cells were dropped for beginning to crystallise. r²SCAN relaxed the cells to zero pressure, though a cube keeps a shear stress of about 1 GPa, and aged them: it put a vacancy (neutral, and +2) or a proton at each O, or a hydride beside each metal atom, relaxed, undid that and relaxed again, and kept any form that was over 0.04 eV lower with no O–O or metal–metal bond. A wider search can still find lower ones. A sputtered or ALD film isn't made so, and its structure may differ.", "known_errors": "An initial-state shift can have the wrong sign beside a defect: in our first 450 or so defects, r²SCAN's hole added 0.4 to 1.0 eV at a hydroxyl, and took 0.3 to 1.0 eV from a metal with trapped electrons, 0.2 ± 0.1 from a hydride's metal and 0.1 ± 0.2 from an O beside a vacancy. Beside a charged defect that was alone, with no free carriers, the shifts would be roughly 0.2 eV higher for each positive charge and lower for each negative one, which can be 100% of them, and that isn't added. The few drawn atoms leave the zero of the shifts with a hole unsure by about 0.04 eV, or 8% of a shift of 0.5 eV. In five defects' cells, a cutoff of 600 eV or four k-points moved r²SCAN's shifts by at most 0.01 eV, or 2% of their mean size. Between gases, such shifts were within about 5% of those of PySCF with all electrons, though each metal had only two or three gases. No larger cell was tried, and no second code has repeated a film.", "lab_check": "Against hydroxyls' measured O 1s shifts in eight crystalline hydroxides and oxyhydroxides, r²SCAN's were 14% (0.16 eV) off on average, mostly too small, which passes our bar of 25%. LAK's and HSE06's were 12% off. In amorphous InGaZnO₄, ZnGa₂O₄ and ZnAl₂O₄, seven separations of O 1s from a metal's line, less the same in that metal's own oxide, were 92% (0.23 eV) off in r²SCAN, which misses that bar, though the sources themselves scatter by 0.1 to 0.3 eV. The shifts of metal–metal bonds in GaSe and InSe had the right sign and were 33% too small, but are too few for a test. No shift at a vacancy or a hydride was checked.", "series": "XPS shifts: oxygen vacancies in amorphous In₂O₃", "cell": {"name": "cell 4, site 116", "atoms_with_no_defect": "In72 O108", "side_Å": 13.44, "film's_density_g/cm³": 6.77}, "charge": "0", "metals_about_the_vacant_site_in_the_perfect_film": "In4", "atoms_within_4_Å_of_the_defect_or_described_below,_by_their_numbers_in_this_cell,_xyz_in_Å": "the vacant site: 0.00 0.00 0.00; In 39: -0.64 0.01 -1.48; In 54: -1.29 -0.06 1.31; In 51: 1.98 -0.98 0.31; O 77: 2.23 1.04 -0.24; In 49: 0.89 2.26 0.74; O 130: 0.67 -1.48 1.96; O 102: -2.17 -1.98 0.68; O 132: 0.77 0.53 -2.89; O 93: -0.25 2.87 -0.96; O 109: 0.65 -3.00 -0.27; O 125: -0.79 2.16 2.04; O 116: -3.03 0.56 0.26; O 159: 1.63 1.28 2.55; O 173: -1.48 -1.88 -2.48; O 97: -1.94 0.89 -2.83; In 19: -1.40 -3.20 -0.83; O 101: 2.84 -1.82 -1.32; O 129: -2.12 -0.72 3.08; In 52: 1.14 -0.50 3.72", "about_this_form": ["In r²SCAN this form's highest filled level lies 0.3 to 0.7 eV under the conduction edge. "], "atoms": [{"line": "O 1s of atom 102", "is": "the most changed O within 4 Å", "neighbours_(and_how_many_O_each_metal_has)": "In at 2.09 Å (6 O), In at 2.14 Å (5 O), In at 2.17 Å (6 O), In at 2.20 Å (5 O)", "from_the_defect_Å": 3.01, "in_the_perfect_film": "In at 2.12 Å (5 O), In at 2.13 Å (5 O), In at 2.19 Å (6 O), In at 2.26 Å (6 O)", "moved_from_there_Å": 0.56, "initial-state_shift_in_r²SCAN_eV": -0.16, "of_which_the_change_from_the_perfect_film_eV": -0.65, "shift_with_the_hole_eV": {"r²SCAN": -0.16, "LAK": -0.2, "HSE06": -0.18}}, {"line": "In 3d of atom 39", "is": "a metal with a share of the trapped electrons", "neighbours": "O at 2.05, 2.07 and 2.29 Å; nearest metal In at 2.87 Å", "from_the_defect_Å": 1.62, "in_the_perfect_film": "O at 2.06, 2.11, 2.15, 2.15 and 2.31 Å; nearest metal In at 3.11 Å", "moved_from_there_Å": 0.8, "s_electrons_gained_in_r²SCAN": 0.15, "initial-state_shift_in_r²SCAN_eV": 0.29, "of_which_the_change_from_the_perfect_film_eV": 0.33, "shift_with_the_hole_eV": {"r²SCAN": -0.39, "LAK": -0.43, "HSE06": -0.43}}, {"line": "In 3d of atom 54", "is": "a metal with a share of the trapped electrons", "neighbours": "O at 2.07, 2.12, 2.20, 2.39 and 2.51 Å; nearest metal In at 2.87 Å", "from_the_defect_Å": 1.84, "in_the_perfect_film": "O at 2.07, 2.15, 2.17, 2.26, 2.29 and 2.33 Å; nearest metal In at 3.15 Å", "moved_from_there_Å": 0.62, "s_electrons_gained_in_r²SCAN": 0.07, "initial-state_shift_in_r²SCAN_eV": 0.25, "of_which_the_change_from_the_perfect_film_eV": 0.2, "shift_with_the_hole_eV": {"r²SCAN": -0.24, "LAK": -0.29, "HSE06": -0.28}}], "other_atoms_within_4_Å": {"columns": "the atom (and its neighbours), its distance from the defect in Å, its initial-state shift in r²SCAN, and the change in that from the perfect film, in eV", "rows": ["In 51 (5 O) 2.23 -0.10 0.10", "O 77 (In3) 2.47 -0.18 0.23", "In 49 (5 O, was 6 O) 2.54 0.12 0.15", "O 130 (In4) 2.54 0.44 0.19", "O 132 (In3) 3.03 -0.69 0.24", "O 93 (In3) 3.03 0.01 0.04", "O 109 (In4, was In3) 3.08 -0.04 0.15", "O 125 (In4) 3.08 0.35 0.14", "O 116 (In3) 3.09 -0.49 0.22", "O 159 (In4) 3.28 0.14 0.13", "O 173 (In4) 3.44 0.30 -0.01", "O 97 (In3) 3.54 -0.39 0.33", "In 19 (6 O, was 5 O) 3.59 -0.13 -0.27", "O 101 (In3) 3.62 -0.83 -0.30", "O 129 (In3, was In4) 3.81 -0.28 -0.57", "In 52 (5 O) 3.93 0.23 0.08"]}, "initial-state_shifts_in_r²SCAN_of_the_cell's_107_O": {"mean_change_from_the_perfect_film_of_the_13_within_4_Å_eV": 0.01, "greatest_eV": {"here": 0.76, "at_the_same_sites_in_the_perfect_film": 0.6}, "number_over_+0.8_eV": {"here": 0, "at_the_same_sites_in_the_perfect_film": 0}}, "mean_seconds_for_one_hole_on_16_vCPUs,_with_the_last_two_starting_from_r²SCAN's_orbitals": {"the start in PBEsol": 235, "r²SCAN": 369, "LAK": 546, "HSE06": 2230}, "run_times": ["r²SCAN ground state, with core levels and field gradients, in VASP, 2 runs (179 to 180 atoms): 721 to 764 s each on 16 vCPUs (AMD EPYC).", "single points with a core hole in r²SCAN, then LAK, then HSE06, in VASP, 3 runs (179 atoms): 3,141 to 3,667 s each on 16 vCPUs (AMD EPYC, Intel Xeon).", "LAK ground state, with core levels and field gradients, in VASP (179 atoms): 1,093 s on 16 vCPUs (AMD EPYC).", "HSE06 ground state, with core levels and field gradients, in VASP (179 atoms): 3,611 s on 16 vCPUs (AMD EPYC)."]}